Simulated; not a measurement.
{"formula": "C12H12CoN4O4", "space_group": "C2/c", "property": "orbital make-up of the electronic states", "method": {"name": "r²SCAN+rVV10, with Löwdin's projections of the states", "program": "our DFT code", "known_error": "In our tests on 61 crystals, our DFT code and VASP agreed within 0.05 eV on a centre and 1 point on a share nine times in ten, but another choice of orbitals often changes a share by 10 to 60% of itself, and typically moves a centre by 0.1 eV, or by 0.3 for an early metal's d and 0.7 for a metal's p."}, "notes": ["Our DFT code projects the states on free atoms' orbitals, made orthogonal by Löwdin's method, and our own script averages over energy, so counts and shares are approximate.", "A shell's centre is the mean energy of the middle 80% of its filled states, over all its element's atoms, and its marks are the means around their 10% and 90% points. Its count includes its share of the bonds, so a formally empty shell has one too.", "Energies are from the valence-band top, and states are counted down to −12 eV. A shell may have gaps between its marks, so its centre is a mean and needn't be a level. Weight in a distant band can pull a mark far out, and the centre too.", "The shares of the highest filled and the lowest empty state are means over any states that are degenerate with them. Those within 0.3 eV can differ, since a flatter band nearby can outweigh that state.", "The rest of the states lies in shells that aren't named, such as most elements' outer s, or in no orbital, as between the atoms. Most metals' empty p shells aren't projected on, so their neighbours' counts and shares take in part of that weight.", "The remaining notes are on the crystal's structure and ground state.", "Without a U, the gap in r²SCAN+rVV10 of a compound with moments on an open d shell can be several times too narrow.", "r²SCAN+rVV10 can choose the wrong magnetic order, or give one to a crystal that really has none."], "caution": "Some of these results are doubtful; see the notes after them.", "values": {"filled_shells": {"Co 3d": {"electrons_per_atom": 7.2, "centre_eV": -1.83, "lower_mark_eV": -4.7, "upper_mark_eV": -0.1}, "C 2p": {"electrons_per_atom": 2.5, "centre_eV": -5.9, "lower_mark_eV": -10.0, "upper_mark_eV": -2.0}, "O 2p": {"electrons_per_atom": 4.6, "centre_eV": -5.01, "lower_mark_eV": -8.7, "upper_mark_eV": -2.3}, "N 2p": {"electrons_per_atom": 3.8, "centre_eV": -5.6, "lower_mark_eV": -9.9, "upper_mark_eV": -1.1}, "H 1s": {"electrons_per_atom": 0.6, "centre_eV": -7.16, "lower_mark_eV": -10.5, "upper_mark_eV": -4.2}}, "shares_within_0.3_eV_of_the_valence_band_top_percent": {"Co 3d": 87, "O 2p": 5, "C 2p": 4, "N 2p": 3, "the rest": 2}, "shares_within_0.3_eV_of_the_conduction_band_bottom_percent": {"Co 3d": 80, "C 2p": 11, "O 2p": 6, "N 2p": 1, "the rest": 2}, "shares_of_the_highest_filled_state_percent": {"Co 3d": 85, "C 2p": 6, "O 2p": 5, "N 2p": 4, "the rest": 1}, "shares_of_the_lowest_empty_state_percent": {"Co 3d": 90, "C 2p": 5, "O 2p": 2, "N 2p": 1, "the rest": 1}}, "structure": {"cell": {"a": 15.986, "b": 5.49, "c": 16.132, "beta": 116.48}, "sites": [["Co", "4e", 0, 0.1662, 0.25], ["C", "8f", 0.0008, 0.3328, 0.7026], ["C", "8f", 0.1549, 0.288, 0.5725], ["C", "8f", 0.1966, 0.0383, 0.3995], ["C", "8f", 0.2005, 0.3198, 0.2967], ["C", "8f", 0.2042, 0.1554, 0.655], ["C", "8f", 0.2082, 0.4489, 0.5473], ["O", "8f", 0.002, 0.1292, 0.6676], ["O", "8f", -0.0005, 0.4629, 0.3328], ["N", "8f", 0.0627, 0.2548, 0.5199], ["N", "8f", 0.1489, 0.1704, 0.3221], ["H", "8f", 0.0251, 0.1762, 0.5493], ["H", "8f", 0.0293, 0.3514, 0.4606], ["H", "8f", 0.1546, 0.0774, 0.9204], ["H", "8f", 0.1625, 0.4239, 0.2339], ["H", "8f", 0.1674, 0.0315, 0.6794], ["H", "8f", 0.1752, 0.4458, -0.016]], "relaxed_in": "r²SCAN+rVV10", "starting_structure": "a measured one from the Crystallography Open Database"}, "ground_state": {"method": "r²SCAN+rVV10", "program": "our DFT code", "energy_above_hull_meV_per_atom": 161, "magnetic_order": "antiferromagnetic"}, "notes_on_the_results": {"notes": ["What a shell has below the lowest energy that is counted, as in the 2s bands of N, O and F, is left out, so its count can be short. That limit may run through a band here, so the marks and centres of C 2p and H 1s may depend on it."]}, "run_times": {"this_property": ["Our DFT code, r²SCAN+rVV10 single point with density of states (132 atoms, 36 k-points, 168-point k-mesh for the density of states, spin-polarised): 22 min on 16 vCPUs (AMD EPYC)."]}}